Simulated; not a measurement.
{"formula": "Gd2NiO4", "space_group": "I4/mmm", "property": "relaxed structure and formation energy", "method": {"name": "r²SCAN+U (U = 2.4 eV on Ni)", "program": "dft", "known_error": "On oxides and halides with a U in our tests, it missed measured formation enthalpies by 0.03 eV per atom and volumes by 1% on average. Its competing phases and elements may have used any of our builds. Put on one zero, their energies agreed within 0.13 meV per atom in nine of ten, but about one magnetic run in fifty ended in another state."}, "notes": ["The hull is built from a list of measured and predicted phases of these elements, in the same method. Most of those were relaxed by a learned potential and then loosely by DFT, which in a few left the potential's cell as it was.", "The energies of the metals with a U, and of O₂, F₂ and Cl₂, each have a shift that is fitted to measured formation enthalpies.", "A label such as O1 counts that element's sites, in the structure's order.", "The formation energy is relative to ferromagnetic hcp Gd, Ni's fitted energy and O₂'s fitted energy.", "The relaxed crystal is itself among the listed phases, one from the Materials Project.", "Its gap is called direct or indirect in the zone of the magnetic cell, which is twice as large as the crystal's primitive cell and folds its bands.", "In our tests on oxides, the gap in r²SCAN with a U missed measured ones by 0.5 eV on average, and was about as often too wide as too narrow.", "r²SCAN+U can choose the wrong magnetic order, or give one to a crystal that really has none."], "caution": "Some of these results are doubtful; see the notes after them.", "values": {"formation_energy_eV_per_atom": -2.93, "energy_above_hull_meV_per_atom": 144, "band_gap_eV": 1.78, "gap_is_direct": false, "least_direct_gap_eV": 2.48, "density_g_per_cm3": 8.44, "volume_Å3_per_atom": 12.28, "magnetic_order": "antiferromagnetic", "kind_of_order_is_decided_in_this_method": true, "net_moment_μB_per_formula_unit": 0.0, "dimensions_of_bonding": 3, "is_polar": false, "nearest_neighbours_Å": {"Ni–O": 1.9, "Gd–O": 2.19}, "neighbours": {"Gd": "9 O (1 at 2.19, 4 at 2.49 and 4 at 2.74 Å)", "Ni": "6 O (4 at 1.90 and 2 at 2.15 Å) [NiO₆ octahedron, uneven bonds]", "O1": "2 Ni at 1.90 Å (180° apart) and 4 Gd at 2.49 Å", "O2": "1 Ni at 2.15 Å and 5 Gd (1 at 2.19 and 4 at 2.74 Å)"}, "shortest_distances_of_other_pairs_Å": {"Gd–Ni": 3.13, "Gd–Gd": 3.23, "Ni–Ni": 3.8}, "lowest_mixture_of_other_formulas": [{"formula": "Gd2O3", "space_group": "Ia-3", "share_of_atoms": 0.714, "formation_energy_eV_per_atom": -3.81, "structure_is_from": "the Materials Project"}, {"formula": "NiO", "space_group": "Fm-3m", "share_of_atoms": 0.286, "formation_energy_eV_per_atom": -1.234, "structure_is_from": "the Materials Project"}], "energy_above_that_mixture_meV_per_atom": 144}, "structure": {"cell": {"a": 3.799, "c": 11.915}, "sites": [["Gd", "4e", 0, 0, 0.3645], ["Ni", "2a", 0, 0, 0], ["O", "4c", 0, 0.5, 0], ["O", "4e", 0, 0, 0.1804]], "relaxed_in": "r²SCAN+U (U = 2.4 eV on Ni)", "before_relaxation": {"source": "a calculated one from the Alexandria database", "space_group": "I4/mmm", "cell": {"a": 3.837, "c": 11.97}, "sites": [["Gd", "4e", 0, 0, 0.3641], ["Ni", "2a", 0, 0, 0], ["O", "4c", 0, 0.5, 0], ["O", "4e", 0, 0, 0.1812]]}}, "notes_on_the_results": {"notes": ["A learned potential took the relaxation's first steps, and DFT finished it. Its relaxation looked for no distortion of lower symmetry, except any that an order of spins or orbitals brings. A separate calculation of its harmonic phonons, in the same method, gave an imaginary mode. That may mean that the crystal would distort at 0 K, but in a metal or a magnet it can also be only an error of that calculation. These values are for the structure as given.", "Through its 9 O, Gd shares faces with 5 Gd and 4 Ni, edges with 4 Gd, and corners with 8 Gd and 1 Ni. Through its 6 O, Ni shares faces with 8 Gd, and corners with 2 Gd and 4 Ni (Ni–O–Ni 180°).", "Another structure of this formula, one built by analogy in space group Cmce, lies 51 meV per atom below the crystal. That structure has a formation energy of −2.981 eV per atom and 12.6 Å³ per atom, and is listed with 14 atoms in its primitive cell. On its own mesh of k-points, that structure's gap is 3.0 eV in r²SCAN+U (a full calculation may find another magnetic order, and a gap that differs by about 1 eV).", "Occupations of the d shells' natural orbitals, out of 1 for each spin, with U = 2.4 eV on Ni: Ni, majority 0.99 × 4, 0.98 and minority 0.99 × 3, 0.23, 0.16."]}, "run_times": {"relaxation_and_ground_state": ["The learned potential PET-OMat, first guess at the structure, which DFT may not use (7 atoms): 7 s on 4 vCPUs (Intel Xeon).", "r²SCAN+U single point, 13 runs (spin-polarised): from 6 s (7 atoms, 100 k-points) to 23 s (14 atoms, 128 k-points, light settings) on 4 vCPUs (AMD EPYC), summing to 2.5 min.", "r²SCAN+U single point, 3 runs (14 atoms, spin-polarised): from 8 s (144 k-points, light settings) to 13 s (300 k-points) on 16 vCPUs (AMD EPYC), summing to 31 s.", "r²SCAN+U search for the lowest filling of the orbitals (7 atoms, 32 k-points, spin-polarised, light settings): 11 s on 4 vCPUs (AMD EPYC).", "r²SCAN+U relaxation, 2 runs (spin-polarised): 8 s (7 atoms, 512 k-points, 7 steps) and 9 s (14 atoms, 75 k-points, 6 steps) on 16 vCPUs (AMD EPYC).", "r²SCAN+U single point with band energies, 2 runs (14 atoms, 300 k-points, spin-polarised): 13 s (bands at 20 k-points) and 14 s (bands at 63 k-points) on 16 vCPUs (AMD EPYC).", "Together these used 31 vCPU-minutes."]}}